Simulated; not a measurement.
{"formula": "Sr3CuTa2O9", "space_group": "C2/m", "property": "electronic permittivity and Born charges", "method": {"name": "HSE06 perturbation theory, with the ions held, on the structure from r²SCAN, in its magnetic order", "program": "dft", "known_error": "In our tests of HSE06 on 15 magnetic insulators, beside four in which it gave no value or didn't finish, the electronic permittivity was typically 6% from the measured one, and no crystal's mean error was much over 10%, except in two compounds of Eu, whose values were 20 and 51% too high."}, "notes": ["The indices and the reflectance, at normal incidence, hold well below the gap and above the vibrations, and the polarisability is by Clausius and Mossotti's relation. A single permittivity is a mean over directions, and the single index and the reflectance follow from the mean electronic permittivity. The principal indices are listed lowest first, and the birefringence is their spread.", "Tensors have x along a and y in the plane of a and b, and a Born tensor is that of the atom at its site's listed position, with a row for each direction of the field. An element's sites are numbered in the structure's order.", "The values leave out spin–orbit coupling.", "The remaining notes are on the crystal's structure and ground state.", "r²SCAN can choose the wrong magnetic order, or give one to a crystal that really has none."], "caution": "Some of these results are doubtful; see the notes after them.", "structure": {"cell": {"a": 9.697, "b": 5.719, "c": 6.972, "beta": 92.62}, "sites": [["Sr", "2a", 0, 0, 0], ["Sr", "4i", 0.3361, 0, 0.3383], ["Cu", "2c", 0, 0, 0.5], ["Ta", "4i", 0.3265, 0, 0.8218], ["O", "2b", 0, 0.5, 0], ["O", "4e", 0.25, 0.25, 0], ["O", "4i", 0.1486, 0, 0.6884], ["O", "8j", 0.1014, 0.2592, 0.3343]], "relaxed_in": "r²SCAN", "starting_structure": "a calculated one from the Alexandria database"}, "values": {"electronic_permittivity": 4.12, "refractive_index": 2.03, "principal_refractive_indices": [2.017, 2.024, 2.045], "birefringence": 0.028, "reflectance_below_the_gap": 0.115, "electronic_polarisability_Å3_per_formula_unit": 23.5, "electronic_permittivity_tensor": [[4.16, 0, 0.05], [0, 4.1, 0], [0.05, 0, 4.09]], "born_charges_e": [{"site": "Sr1", "mean": 2.56, "tensor": [[2.77, 0, -0.11], [0, 2.68, 0], [-0.09, 0, 2.23]]}, {"site": "Sr2", "mean": 2.58, "tensor": [[2.44, 0, -0.03], [0, 2.54, 0], [0.05, 0, 2.75]]}, {"site": "Cu", "mean": 2.63, "tensor": [[2.71, 0, 0.17], [0, 2.47, 0], [0.04, 0, 2.71]]}, {"site": "Ta", "mean": 6.59, "tensor": [[6.76, 0, 0.04], [0, 6.65, 0], [0.1, 0, 6.35]]}, {"site": "O1", "mean": -2.84, "tensor": [[-3.99, 0, -1.81], [0, -1.69, 0], [-1.53, 0, -2.83]]}, {"site": "O2", "mean": -2.87, "tensor": [[-2.28, 0.87, 0.75], [0.94, -3.44, -1.45], [0.74, -1.33, -2.88]]}, {"site": "O3", "mean": -2.5, "tensor": [[-3.45, 0, -0.92], [0, -1.71, 0], [-1.11, 0, -2.34]]}, {"site": "O4", "mean": -2.49, "tensor": [[-2.11, -0.6, 0.51], [-0.56, -2.89, 0.82], [0.5, 0.8, -2.47]]}]}, "ground_state": {"method": "r²SCAN", "program": "dft", "energy_above_hull_meV_per_atom": 17, "magnetic_order": "antiferromagnetic"}, "notes_on_the_results": {"notes": ["Where the gap without exact exchange is narrow or closed, as it is here, HSE06's electronic permittivity can be far off.", "The structure's stability wasn't tested in HSE06. In r²SCAN a vibration at Γ is imaginary, at 63i cm⁻¹.", "The remaining notes are on the crystal's structure and ground state.", "The crystal's relaxation began in space group P-3m1 with 15 atoms in the primitive cell, and didn't keep that symmetry.", "Without a U, the gap in r²SCAN of a compound with moments on an open d shell can be several times too narrow."]}, "run_times": {"this_property": ["HSE06 single point (30 atoms, 24 k-points, spin-polarised): 2.9 min on 16 vCPUs (Intel Xeon).", "HSE06 DFPT permittivity and Born charges with their ground state (30 atoms, 24 k-points, further k-points of its own for the field's response, spin-polarised): 28 min on 32 vCPUs (Intel Xeon).", "Together these used 16 vCPU-hours."]}}